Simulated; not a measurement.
{"material": "amorphous SiO₂/largely crystalline HfO₂ with an oxide layer of 75% Be and 25% Ge", "family": "dipole layers between amorphous silica and largely crystalline hafnia", "design": {"dopant": "Be", "codopant": "Ge", "share": 25}, "added_cations_1e14_per_cm2": {"Be": 5.44, "Ge": 1.81}, "method": "Learned potentials made this structure. NEP89 quenched the two films, and PET-MAD relaxed them, and then, with every mass set to 25 u, melted the middle of the stack at 5000 K, held it at 3200 K for 4.5 ps, cooled it to 1400 K in 9 ps and then to 100 K, and relaxed it. r²SCAN at 500 eV (PAW, Γ point, dipole correction) then relaxed it for up to 12 steps, towards 0.12 eV/Å. Atoms tagged 0 stayed where the potentials put them, and those tagged 2 moved as one body. The undoped stacks' and crystalline oxides' values were calculated beforehand in the DFT code, with the same PAW files. A threshold shift is the vacuum step of a blank, which is the same stack with a layer of HfO₂, less this stack's.", "check_against_measurements": "This method missed its check: for six elements, differences between mean shifts were 0.32 V off, where 0.25 was allowed and predicting no change gives 0.44. That supports a large change's direction, and not its size. The other quantities are unchecked. No measured shift was compared for Be. No measured shift was compared for Ge.", "limits": "There is no silicon channel, gate metal or fixed charge, and the layer was put at the interface by hand. The potentials have no explicit long-range electrostatics. PET-MAD's energies favour large dipoles more than r²SCAN's do, so it probably exaggerates differences between layers. The slab's free faces can set its gap. The melt's height is fixed by an assumed volume for each oxide, which the added thickness mostly repeats.", "note": "This is one small glass. Its step scatters from glass to glass by 0.6 to 1.2 V, depending on the layer, so only the mean of many is a prediction. A state's shares are as the DFT code divides it among the atoms, and another division would give other shares.", "zero_of_the_shifts": "The blank only adds HfO₂ to HfO₂, which should shift nothing, yet its vacuum step lies 0.26 ± 0.05 V from that of the stack with no layer, for an unknown cause. So the zero of these shifts is unsure by about that much, and those from the blank were mostly more negative than the measured ones.", "threshold_shift_of_all_cells_V": {"mean": 0.095, "standard_error": 0.079, "cells": 124, "mean_from_the_stack_with_no_layer": 0.355}, "r2SCAN": {"vacuum_step_hafnia_less_silica_eV": -1.764, "slab_gap_eV": 4.398, "highest_filled_state_shares": {"Si": 0.02, "O": 0.95, "Hf": 0.02, "Be": 0.02, "Ge": 0.0}, "lowest_empty_state_shares": {"Si": 0.0, "O": 0.41, "Hf": 0.57, "Be": 0.0, "Ge": 0.01}, "threshold_shift_V": -0.069, "largest_force_left_eV_per_angstrom": 0.096, "dopants": {"Be": {"effective_coordination_number": 3.08, "oxygen_bond_angstrom": 1.564, "share_of_its_oxygens_on_Si": 0.24, "share_of_its_oxygens_on_Hf": 0.71}, "Ge": {"effective_coordination_number": 4.36, "oxygen_bond_angstrom": 1.791, "share_of_its_oxygens_on_Si": 0.0, "share_of_its_oxygens_on_Hf": 0.71}}, "Si_O_Si_bridges": 42, "oxygens_on_one_Si": 12, "O_O_bonds": 0}, "structure_from_the_learned_potentials": {"cell_angstrom": [10.5, 10.5, 28.0], "elements": "Si O O O O Si O Si O O O O O O O O Si O O O O Si Si O Si Si Si Si O O O O O O O O O Si O O O Si Si O O O Si O Si Si Si Si O O Si O O O O O O O Si Si O O Si Si O Si O O Hf O O O Hf O O Hf O Hf Hf Hf O O O Hf Hf Hf O O O O O O O O O O O Hf O Hf Hf O O O Hf Hf O Hf O Hf O O O O O Hf Hf O O O O O Hf O O O O Hf Hf O Hf O O O O O O O Hf Hf O Be O Be O Ge O O O O Ge Be O Be Be O O Be", "tags": "111110011001101000000000011101110111111111001001100110110110101100000001212111111121211212121212122122221121111111212222212221112212211122221222111111111111111111", "positions_angstrom": [[2.824, 0.409, 11.048], [4.95, 6.168, 11.443], [0.438, 8.95, 11.863], [2.289, 6.937, 12.009], [4.241, 0.05, 10.41], [8.188, 0.898, 6.782], [1.486, 5.811, 5.133], [7.066, 0.801, 14.197], [10.268, 6.172, 11.889], [5.612, 6.841, 7.13], [10.018, 4.666, 8.392], [6.172, 3.794, 11.145], [1.821, 4.414, 11.895], [2.063, 1.444, 7.753], [9.056, 8.996, 9.98], [3.98, 1.221, 5.804], [5.26, 0.381, 6.375], [0.76, 6.857, 7.448], [5.217, 0.581, 7.976], [10.128, 4.132, 5.886], [8.543, 2.496, 7.109], [6.962, 6.324, 7.928], [1.515, 7.2, 6.042], [6.756, 0.891, 5.97], [4.861, 9.972, 9.084], [1.264, 5.809, 11.361], [9.801, 1.758, 11.084], [7.213, 3.01, 12.118], [9.312, 0.175, 5.808], [2.844, 2.009, 11.265], [10.112, 3.799, 14.729], [5.106, 3.125, 16.86], [3.102, 7.544, 6.256], [2.705, 10.086, 12.438], [6.827, 1.577, 12.76], [2.621, 2.744, 13.77], [6.301, 9.4, 9.67], [1.952, 2.862, 12.322], [1.746, 10.456, 9.913], [10.342, 1.56, 9.515], [6.404, 5.579, 9.247], [7.306, 5.252, 14.389], [1.259, 4.335, 5.846], [4.125, 8.691, 8.391], [1.423, 5.825, 9.758], [7.865, 5.227, 7.063], [2.407, 1.551, 6.123], [9.578, 4.679, 17.11], [8.783, 6.638, 12.391], [0.943, 5.465, 8.27], [9.067, 4.085, 7.141], [7.761, 9.148, 9.043], [1.545, 2.446, 16.139], [0.387, 9.993, 7.672], [9.426, 9.295, 11.5], [8.591, 2.838, 11.241], [1.448, 0.438, 5.427], [8.561, 8.242, 12.387], [8.604, 6.159, 13.962], [7.754, 7.709, 8.361], [0.466, 2.211, 12.117], [8.077, 10.421, 8.127], [6.228, 5.41, 10.845], [4.478, 6.446, 14.753], [0.643, 8.482, 5.49], [5.111, 9.277, 6.051], [0.287, 9.986, 6.049], [4.492, 8.036, 6.934], [2.027, 2.975, 5.389], [0.948, 0.635, 8.673], [1.867, 4.512, 7.35], [6.062, 6.321, 14.436], [8.476, 9.714, 21.328], [7.412, 4.761, 15.916], [4.596, 9.707, 22.815], [4.777, 9.654, 17.22], [10.2, 0.96, 18.741], [6.568, 1.292, 18.224], [1.361, 0.253, 17.433], [2.275, 6.359, 17.194], [5.94, 9.749, 19.432], [4.915, 8.169, 18.694], [0.642, 0.952, 22.425], [1.72, 8.586, 13.249], [7.361, 0.965, 21.045], [8.837, 6.252, 19.25], [9.371, 7.557, 16.984], [5.893, 0.96, 22.439], [7.858, 6.073, 17.526], [3.233, 6.198, 21.334], [1.686, 8.179, 17.712], [1.787, 9.7, 22.853], [3.296, 9.736, 19.2], [4.596, 6.201, 22.816], [3.806, 6.304, 18.906], [1.788, 6.197, 22.853], [3.64, 1.017, 15.785], [7.041, 6.213, 22.867], [1.791, 2.698, 22.852], [0.93, 5.989, 18.72], [4.646, 4.457, 20.851], [0.644, 7.95, 22.43], [4.642, 0.955, 20.853], [0.643, 4.45, 22.429], [3.433, 3.215, 15.582], [0.347, 0.716, 14.813], [4.599, 2.709, 22.808], [6.425, 7.346, 17.822], [7.271, 2.836, 17.093], [10.37, 7.8, 18.783], [2.984, 4.467, 17.199], [4.653, 0.776, 18.694], [3.816, 2.592, 19.196], [10.32, 4.171, 18.889], [9.889, 0.964, 20.842], [6.618, 4.543, 18.32], [9.893, 7.958, 20.846], [4.646, 7.949, 20.856], [9.846, 9.713, 22.8], [5.892, 4.46, 22.441], [8.479, 6.213, 21.334], [0.79, 6.214, 15.745], [7.364, 7.961, 21.048], [7.042, 2.711, 22.861], [7.038, 9.711, 22.858], [8.593, 10.019, 19.108], [4.601, 4.319, 18.535], [5.824, 10.243, 14.321], [2.115, 0.95, 21.037], [9.847, 6.208, 22.807], [8.742, 2.754, 19.162], [8.477, 2.714, 21.33], [3.232, 9.701, 21.336], [0.574, 9.65, 19.335], [4.396, 9.476, 15.329], [9.197, 0.377, 11.684], [9.89, 4.462, 20.845], [2.119, 7.948, 21.044], [7.363, 4.466, 21.05], [2.115, 4.449, 21.039], [0.878, 2.577, 18.96], [9.849, 2.71, 22.802], [5.894, 7.957, 22.443], [3.231, 2.701, 21.331], [7.625, 5.975, 11.5], [3.875, 6.846, 12.19], [4.051, 7.265, 16.133], [10.312, 4.951, 15.747], [2.393, 9.494, 15.043], [10.346, 2.32, 15.536], [3.937, 7.599, 13.671], [3.804, 5.009, 14.697], [0.022, 8.583, 14.591], [8.426, 10.481, 14.347], [1.899, 0.582, 15.814], [9.789, 9.98, 14.58], [9.319, 1.813, 16.872], [10.329, 7.526, 15.708], [1.857, 9.596, 18.42], [7.256, 4.002, 13.414], [7.003, 1.918, 15.38], [7.182, 0.023, 18.939]]}, "structure_after_r2SCAN": {"cell_angstrom": [10.5, 10.5, 28.0], "elements": "Si O O O O Si O Si O O O O O O O O Si O O O O Si Si O Si Si Si Si O O O O O O O O O Si O O O Si Si O O O Si O Si Si Si Si O O Si O O O O O O O Si Si O O Si Si O Si O O Hf O O O Hf O O Hf O Hf Hf Hf O O O Hf Hf Hf O O O O O O O O O O O Hf O Hf Hf O O O Hf Hf O Hf O Hf O O O O O Hf Hf O O O O O Hf O O O O Hf Hf O Hf O O O O O O O Hf Hf O Be O Be O Ge O O O O Ge Be O Be Be O O Be", "tags": "111110011001101000000000011101110111111111001001100110110110101100000001212111111121211212121212122122221121111111212222212221112212211122221222111111111111111111", "positions_angstrom": [[2.827, 0.436, 11.02], [4.921, 6.089, 11.412], [0.422, 8.979, 11.899], [2.287, 6.928, 11.981], [4.248, 0.082, 10.394], [8.188, 0.898, 6.782], [1.486, 5.811, 5.133], [7.185, 0.759, 14.153], [10.253, 6.194, 11.797], [5.612, 6.841, 7.13], [10.018, 4.666, 8.392], [6.196, 3.756, 11.135], [1.762, 4.408, 11.948], [2.063, 1.444, 7.753], [9.066, 8.976, 9.971], [3.98, 1.221, 5.804], [5.26, 0.381, 6.375], [0.76, 6.857, 7.448], [5.217, 0.581, 7.976], [10.128, 4.132, 5.886], [8.543, 2.496, 7.109], [6.962, 6.324, 7.928], [1.515, 7.2, 6.042], [6.756, 0.891, 5.97], [4.861, 9.972, 9.084], [1.258, 5.798, 11.343], [9.82, 1.753, 11.066], [7.259, 2.988, 12.094], [9.312, 0.175, 5.808], [2.827, 2.043, 11.209], [10.214, 3.721, 14.666], [5.241, 3.084, 16.789], [3.102, 7.544, 6.256], [2.723, 10.106, 12.405], [6.893, 1.548, 12.733], [2.677, 2.694, 13.739], [6.302, 9.398, 9.672], [1.953, 2.846, 12.319], [1.743, 10.447, 9.908], [10.36, 1.577, 9.502], [6.414, 5.561, 9.239], [7.387, 5.223, 14.349], [1.259, 4.335, 5.846], [4.125, 8.691, 8.391], [1.471, 5.779, 9.75], [7.865, 5.227, 7.063], [2.407, 1.551, 6.123], [9.685, 4.571, 17.058], [8.784, 6.642, 12.35], [0.943, 5.465, 8.27], [9.067, 4.085, 7.141], [7.764, 9.147, 9.042], [1.654, 2.383, 16.103], [0.387, 9.993, 7.672], [9.416, 9.298, 11.491], [8.635, 2.856, 11.218], [1.448, 0.438, 5.427], [8.541, 8.241, 12.368], [8.678, 6.131, 13.916], [7.754, 7.709, 8.361], [0.48, 2.153, 12.128], [8.077, 10.421, 8.127], [6.225, 5.37, 10.83], [4.557, 6.404, 14.681], [0.643, 8.482, 5.49], [5.111, 9.277, 6.051], [0.287, 9.986, 6.049], [4.492, 8.036, 6.934], [2.027, 2.975, 5.389], [0.948, 0.635, 8.673], [1.867, 4.512, 7.35], [6.136, 6.276, 14.367], [8.636, 9.628, 21.275], [7.512, 4.736, 15.873], [4.755, 9.622, 22.761], [4.919, 9.586, 17.162], [10.355, 0.869, 18.685], [6.71, 1.229, 18.176], [1.478, 0.158, 17.369], [2.403, 6.274, 17.129], [6.094, 9.671, 19.374], [5.051, 8.098, 18.641], [0.801, 0.867, 22.372], [1.772, 8.586, 13.205], [7.521, 0.88, 20.991], [8.991, 6.163, 19.201], [9.503, 7.476, 16.949], [6.052, 0.874, 22.385], [7.987, 6.008, 17.491], [3.393, 6.113, 21.28], [1.829, 8.093, 17.654], [1.946, 9.615, 22.799], [3.439, 9.657, 19.141], [4.755, 6.116, 22.762], [3.955, 6.225, 18.846], [1.948, 6.112, 22.799], [3.77, 0.964, 15.746], [7.2, 6.128, 22.813], [1.95, 2.613, 22.798], [1.077, 5.897, 18.663], [4.805, 4.372, 20.797], [0.803, 7.865, 22.376], [4.801, 0.87, 20.8], [0.802, 4.365, 22.375], [3.541, 3.157, 15.539], [0.47, 0.649, 14.755], [4.758, 2.624, 22.754], [6.559, 7.28, 17.767], [7.429, 2.774, 17.055], [10.522, 7.72, 18.734], [3.096, 4.379, 17.163], [4.805, 0.698, 18.642], [3.974, 2.511, 19.142], [10.469, 4.084, 18.837], [10.048, 0.879, 20.788], [6.765, 4.464, 18.287], [10.052, 7.873, 20.792], [4.805, 7.864, 20.803], [10.005, 9.628, 22.746], [6.052, 4.375, 22.387], [8.638, 6.128, 21.28], [0.892, 6.122, 15.699], [7.523, 7.876, 20.995], [7.201, 2.626, 22.807], [7.198, 9.626, 22.804], [8.738, 9.95, 19.052], [4.744, 4.243, 18.476], [5.958, 10.187, 14.304], [2.274, 0.865, 20.984], [10.007, 6.123, 22.754], [8.893, 2.677, 19.109], [8.636, 2.629, 21.276], [3.391, 9.616, 21.282], [0.732, 9.561, 19.294], [4.517, 9.418, 15.283], [9.171, 0.38, 11.622], [10.05, 4.376, 20.791], [2.279, 7.863, 20.99], [7.523, 4.382, 20.996], [2.275, 4.364, 20.985], [1.022, 2.489, 18.928], [10.009, 2.624, 22.748], [6.054, 7.872, 22.389], [3.391, 2.616, 21.277], [7.602, 5.964, 11.502], [3.873, 6.811, 12.148], [4.154, 7.21, 16.073], [10.41, 4.862, 15.692], [2.511, 9.446, 14.992], [10.463, 2.244, 15.474], [4.0, 7.546, 13.604], [3.873, 4.971, 14.659], [0.12, 8.526, 14.587], [8.552, 10.446, 14.27], [2.023, 0.53, 15.762], [9.9, 9.925, 14.553], [9.457, 1.723, 16.824], [10.451, 7.447, 15.677], [1.998, 9.512, 18.36], [7.318, 3.962, 13.395], [7.154, 1.866, 15.341], [7.326, -0.044, 18.883]]}, "run_times": ["melt and quench of 2 cells with the learned potential PET-MAD, 64 runs (162 atoms): 2,275 to 5,627 s each on 4 vCPUs (AMD EPYC, Intel Xeon).", "r²SCAN relaxation, 128 runs (162 atoms): 109 to 960 s each on 16 vCPUs (AMD EPYC, Intel Xeon).", "HSE06 single point, 4 runs (162 atoms): 334 to 816 s each on 16 vCPUs (AMD EPYC, Intel Xeon)."]}